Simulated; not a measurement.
{"formula": "CsSrP", "space_group": "P4/nmm", "property": "effective masses", "method": {"name": "r²SCAN+rVV10 without spin–orbit coupling or phonons, as the bare bands' conductivity masses, averaged over each edge's carriers at 300 K", "program": "The DFT code and BoltzTraP2 26.3.1", "known_error": "In our tests against HSE06 with spin–orbit coupling, r²SCAN's mean masses were 8% off for the electrons of 12 semiconductors and 13% off for the holes of nine, which were mostly too light."}, "notes": ["A carrier's mass is the harmonic mean over directions.", "The distance to the next band is the least at one k-point, among the states within 0.1 eV of the edge.", "Spin–orbit coupling splits a degenerate valence top, and can make the holes' density-of-states mass lighter.", "The remaining notes are on the crystal's structure and ground state.", "The gap in r²SCAN+rVV10 is typically 20 to 30% too narrow, by our tests."], "values": {"electron_mass_mₑ": 0.52, "electron_masses_by_direction_mₑ": {"in the ab plane": 0.43, "along c": 0.91}, "electron_density_of_states_mass_mₑ": 0.56, "effective_density_of_conduction_states_at_300_K_per_cm3": 1.1e+19, "conduction_bottom_at": "Γ", "distance_to_the_next_conduction_band_eV": 0.06, "hole_mass_mₑ": 1.1, "hole_masses_by_direction_mₑ": {"in the ab plane": 2.1, "along c": 0.6}, "hole_density_of_states_mass_mₑ": 2.4, "effective_density_of_valence_states_at_300_K_per_cm3": 9.2e+19, "valence_top_at": "M", "distance_to_the_next_valence_band_eV": 0.0}, "structure": {"origin_choice": 2, "cell": {"a": 5.332, "c": 8.052}, "sites": [["Cs", "2c", 0.25, 0.25, 0.3813], ["Sr", "2a", 0.75, 0.25, 0], ["P", "2c", 0.25, 0.25, 0.817]], "relaxed_in": "r²SCAN+rVV10", "starting_structure": "a calculated one from the Open Quantum Materials Database"}, "ground_state": {"method": "r²SCAN+rVV10", "program": "dft", "energy_above_hull_meV_per_atom": 0, "magnetic_order": "none"}, "notes_on_the_results": {"notes": ["Two bands meet at the valence top, to within 5 meV."]}, "run_times": {"this_property": ["r²SCAN+rVV10 single point with band energies, 2 runs (6 atoms, 36 k-points, bands at 32 k-points): 7 to 9 s each on 4 vCPUs (Intel Xeon).", "r²SCAN+rVV10 single point with band energies, 4 runs (6 atoms, 36 k-points): from 4 s to 11 s (both of those: bands at 320 k-points) on 16 vCPUs, summing to 29 s.", "BoltzTraP2, band interpolation and Boltzmann transport (6 atoms, 6 bands, 380 irreducible k-points): 10 s on 4 vCPUs (Intel Xeon).", "Together these used 9.5 vCPU-minutes."]}}